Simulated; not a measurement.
{"formula": "NiO2", "space_group": "P6_3mc", "property": "band gap", "method": {"name": "HSE06, without phonons or spin–orbit coupling, but for the values that name the coupling", "program": "dft", "known_error": "In our tests on eight compounds of Cr, Fe, Co or Ni without moments, HSE06's gap was always wider than the measured one, by 0.5 to 2.3 eV, about as much as it lay above plain r²SCAN's."}, "notes": ["If this gap lies between the filled and the empty d levels of Ni, HSE06 may overstate it, since in pyrite it sets such levels over 1 eV farther apart than GW does (Zhang and Jiang, 2021, Front. Chem. 9, 747972).", "HSE06's band edges were sought on its k-mesh, at points where the ground state's bands lie at or near their edges, and where its own levels pointed to a narrower gap. So a place that symmetry doesn't fix is usually taken from those bands, and is only rough.", "Coordinates of k are in the reciprocal axes of the conventional cell."], "structure": {"cell": {"a": 2.77, "c": 8.703}, "sites": [["Ni", "2b", "1/3", "2/3", 0], ["O", "2a", 0, 0, 0.1085], ["O", "2b", "1/3", "2/3", 0.3916]], "relaxed_in": "r²SCAN+U+rVV10 (U = 2.4 eV on Ni)", "starting_structure": "a calculated one from the Alexandria database"}, "values": {"band_gap_eV": 2.52, "gap_type": "indirect", "valence_top_at": "near k = (0.11, 0.07, 0)", "conduction_bottom_at": "near k = (0.28, 0, 0)", "least_direct_gap_eV": 2.78, "least_direct_gap_at": "near k = (0.25, 0, 0)", "band_gap_with_spin_orbit_eV": 2.52}, "ground_state": {"method": "r²SCAN+U+rVV10", "program": "dft", "energy_above_hull_meV_per_atom": 155, "band_gap_eV": 1.52, "magnetic_order": "none"}, "notes_on_the_results": {"notes": ["Spin–orbit coupling doesn't change the gap in r²SCAN on this structure, and so is taken not to change HSE06's."]}, "run_times": {"this_property": ["HSE06 single point with band energies (6 atoms, 192 k-points, bands at 5 k-points): 13 s on 16 vCPUs (AMD EPYC).", "r²SCAN single point, 2 runs (6 atoms): 5 s (192 k-points) and 7 s (845 k-points) on 4 vCPUs (AMD EPYC).", "r²SCAN single point with band energies, 2 runs (6 atoms, 192 k-points): 6 s (bands at 21 k-points) and 9 s (bands at 103 k-points) on 4 vCPUs (AMD EPYC).", "r²SCAN+SOC single point with band energies (6 atoms, 192 k-points, with a search for the band edges over many further k-points): 8 s on 16 vCPUs (AMD EPYC).", "Together these used 7.4 vCPU-minutes.", "Of these, the runs added for a hybrid functional (methods run: HSE06) used 3.5 vCPU-minutes.", "Of these, the runs added for a study of the band edges with spin–orbit coupling (methods run: r²SCAN, r²SCAN+SOC) used 3.9 vCPU-minutes.", "A calculation may also rest on runs that weren't added for it."]}}